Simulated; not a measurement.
{"formula": "MnCoAl2", "space_group": "I4/mmm", "property": "magnetocrystalline anisotropy and orbital moments", "method": {"name": "r²SCAN with spin–orbit coupling, in the projected form, by second variation, summed by tetrahedra", "program": "dft", "known_error": "On 20 ferromagnetic metals in our tests, given their measured structures and orders, it had the measured easy direction for 16 and the anisotropy constant within a factor of two for 10, but another order can reverse its sign. r²SCAN has no unique form for spins that can tilt. On 60 random magnets with small cells, in the DFT code but with smearing, older PAW data and coarser k-meshes, the spin–orbit part in its multicollinear form, which we trust less, differed from the projected form's by a median of 21%, and had the other sign for 6. In the projected form, second variation came within 10% of self-consistent runs for 56 of the 58 of those that had both."}, "notes": ["The remaining notes are on the crystal's structure and ground state.", "r²SCAN puts the magnetic metals Cr, Fe and Co too low in energy beside many of their compounds, so one that has been made can seem unstable, most of all where that element is among its competing phases.", "r²SCAN can give a metal moments that are too large, or that the real one lacks, and can choose the wrong order."], "caution": "Some of these results are doubtful; see the notes after them.", "values": {"anisotropy_constant_MJ_per_m3": 0.15, "anisotropy_energy_meV_per_magnetic_atom": 0.045, "easy_axis": "c", "direction_is_clear_of_the_k_point_error": true, "orbital_moments_μB": {"spins along c": {"Mn": 0.024, "Co": -0.004}, "spins along a": {"Mn": 0.018, "Co": -0.001}}}, "structure": {"cell": {"a": 3.939, "c": 6.465}, "sites": [["Mn", "2a", 0, 0, 0], ["Co", "2b", 0, 0, 0.5], ["Al", "4d", 0, 0.5, 0.25]], "relaxed_in": "r²SCAN", "starting_structure": "a calculated one from the Alexandria database"}, "ground_state": {"method": "r²SCAN", "program": "dft", "energy_above_hull_meV_per_atom": 80, "magnetic_order": "antiferromagnetic", "kind_of_order_is_decided_in_this_method": false}, "notes_on_the_results": {"notes": ["In the calculated order, spins are parallel out to 3.94 Å, and opposed in all of the Mn–Mn pairs at 4.27 Å and in none at 5.57 Å. The real crystal's pattern can be another.", "Spin–orbit coupling is added to the collinear state by second variation. In r²SCAN the spin moments within atomic spheres are Mn ±3.13, Co ±0.04 μB.", "The easy axis is c. Spins at right angles to it, along a, cost 0.045 meV per magnetic atom more, so K = 0.145 MJ/m³, to within about 0.022 from the k-points and how they are summed.", "In meV per magnetic atom, the energy along a less that along c is made of +0.083 from spin–orbit coupling in second variation with smearing, +0.004 from removing the smearing and −0.042 from the dipolar fields between the atoms (without a sample's shape). Half the change in each element's spin–orbit energy is Mn +0.310, Co −0.227, Al +0.007. That splits what two elements cause together equally between them, and would add up to the first part if second order were exact.", "Orbital moments are means over a site's atoms, projected on orthogonalised (Löwdin) atomic orbitals, in second variation, and positive where parallel to the atom's spin.", "The elements' parts nearly cancel, so second variation may be far off a self-consistent result.", "The dipolar part is summed over the spin density of the run without spin–orbit coupling. It leaves out each atom's field on itself, taking an atom to be all the points that lie nearest to it. With touching spheres as the atoms, it would be −0.044 meV per magnetic atom, in place of −0.042.", "In its projected form, r²SCAN sees the spin density only along the direction that is being tested, so a tilt of the spins away from that direction has no exchange field.", "The finest k-mesh has 3,456 points. The directions' energies are summed on it by tetrahedra, which have no smearing but converge more slowly with the k-mesh. The density, the spin and orbital moments and the elements' shares have a Gaussian smearing of 0.1 eV. The PAW data and the cutoff, of 561 eV, are the defaults of the DFT code.", "The anisotropy is for 0 K, and includes the dipolar energy. We haven't tested the orbital moments against measurements. The anisotropy belongs to the distorted crystal, and can be quite different in space group Fm-3m, with which the relaxation began.", "The remaining notes are on the crystal's structure and ground state.", "The crystal's relaxation began in space group Fm-3m with 4 atoms in the primitive cell, and didn't keep that symmetry.", "Another structure of this formula, one from the Materials Project in space group P4/mmm, lies 59 meV per atom below the crystal.", "The magnetic order is undecided, since the lowest states are too close to rank with confidence.", "Against the structure on which the magnetic orders were first compared, the lowest one's relaxation strains the crystal by up to 9.2%."]}, "run_times": {"this_property": ["r²SCAN single point (8 atoms, 432 k-points, spin-polarised): 7 s on 4 vCPUs (Intel Xeon).", "NumPy and SciPy, dipolar sum over the spin density: 2 s on 4 vCPUs (Intel Xeon).", "r²SCAN single point with force-theorem magnetic anisotropy, continued from the converged state (8 atoms, 432 k-points, 3,456-point k-mesh for the non-self-consistent bands, spin-polarised): 79 s on 4 vCPUs (Intel Xeon).", "Together these used 5.9 vCPU-minutes."]}}